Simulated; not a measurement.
{"formula": "Ti2GaAl2", "space_group": "P4/m", "property": "orbital make-up of the electronic states", "method": {"name": "r²SCAN, with Löwdin's projections of the states", "program": "our DFT code", "known_error": "In our tests on 61 crystals, our DFT code and VASP agreed within 0.05 eV on a centre and 1 point on a share nine times in ten, but another choice of orbitals often changes a share by 10 to 60% of itself, and typically moves a centre by 0.1 eV, or by 0.3 for an early metal's d and 0.7 for a metal's p."}, "notes": ["Our DFT code projects the states on free atoms' orbitals, made orthogonal by Löwdin's method, and our own script averages over energy, so counts and shares are approximate.", "A shell's centre is the mean energy of the middle 80% of its filled states, over all its element's atoms, and its marks are the means around their 10% and 90% points. Its count includes its share of the bonds, so a formally empty shell has one too.", "Energies are from the Fermi level, and states are counted down to −17 eV. A shell may have gaps between its marks, so its centre is a mean and needn't be a level. Weight in a distant band can pull a mark far out, and the centre too.", "Densities of states are of both spins, and are converged to about 5%, except beside narrow peaks and in dips. Those at the Fermi level are averaged over about 0.1 eV, so beside a steep edge they take in its tail.", "The rest of the states lies in shells that aren't named, such as most elements' outer s, or in no orbital, as between the atoms. Most metals' empty p shells aren't projected on, so their neighbours' counts and shares take in part of that weight."], "values": {"filled_shells": {"Ti 3d": {"electrons_per_atom": 3.0, "centre_eV": -1.49, "lower_mark_eV": -4.3, "upper_mark_eV": -0.3}, "Ga 4s": {"electrons_per_atom": 1.1, "centre_eV": -6.79, "lower_mark_eV": -9.4, "upper_mark_eV": -2.4}, "Ga 4p": {"electrons_per_atom": 2.4, "centre_eV": -3.46, "lower_mark_eV": -7.1, "upper_mark_eV": -1.0}, "Al 3p": {"electrons_per_atom": 2.3, "centre_eV": -3.32, "lower_mark_eV": -7.8, "upper_mark_eV": -0.9}}, "states_at_the_fermi_level_per_eV_per_atom": 0.55, "mean_states_per_eV_per_atom_in_ranges_from_the_fermi_level": {"−1.5 to 0 eV": 0.68, "−0.3 to 0 eV": 0.56, "0 to 0.3 eV": 0.42, "0 to 1.5 eV": 0.61}, "shares_at_the_fermi_level_percent": {"Ti 3d": 75, "Al 3p": 11, "Ga 4p": 8, "Ga 4s": 1, "the rest": 6}, "states_at_the_fermi_level_per_eV_per_atom_of_its_element": {"Ti 3d": 1.02, "Ga 4s": 0.021, "Ga 4p": 0.21, "Al 3p": 0.15}}, "structure": {"cell": {"a": 6.273, "c": 3.997}, "sites": [["Ti", "4j", 0.1966, 0.3763, 0], ["Ga", "1a", 0, 0, 0], ["Ga", "1d", 0.5, 0.5, 0.5], ["Al", "4k", 0.1019, 0.6879, 0.5]], "relaxed_in": "r²SCAN", "starting_structure": "a calculated one from the Open Quantum Materials Database"}, "ground_state": {"method": "r²SCAN", "program": "our DFT code", "energy_above_hull_meV_per_atom": 15, "magnetic_order": "none"}, "notes_on_the_results": {"notes": ["Within 1.5 eV of the Fermi level the density of states, per eV and atom and averaged over about 0.1 eV, is highest (1.06) at +1.45 eV. Within 1.5 eV of the Fermi level it is lowest (0.34) at +0.25 eV."]}, "run_times": {"this_property": ["Our DFT code, r²SCAN single point with density of states (10 atoms, 324 k-points, 2,057-point k-mesh for the density of states): 18 s on 16 vCPUs (AMD EPYC)."]}}